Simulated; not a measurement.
{"formula": "CsW3Br3Cl4", "space_group": "P-31c", "property": "spin–orbit splittings at the band edges", "method": {"name": "r²SCAN with spin–orbit coupling", "program": "dft", "known_error": "In our tests on 11 semiconductors with no atom heavier than tellurium, r²SCAN's split-off energies were typically 5% under the measured ones (in Carrier and Wei, arXiv:cond-mat/0403409), while its gaps are usually too narrow, and its spin splittings have had only one test against measurement (Sakano et al., arXiv:1205.3005)."}, "notes": ["The bands, and so the gap, were made self-consistent with spin–orbit coupling, with no atom moved.", "The crystal has an inversion, which with time reversal keeps every level twofold, so no band's spins are split.", "Coordinates of k are in the reciprocal axes of the conventional cell.", "The remaining notes are on the crystal's structure and ground state.", "A U works against bonds between atoms of Mo or W, and favours moments in their place. There are such bonds in this crystal, whose energy above the hull may therefore be much too high, unless the competing phases have them too.", "In our tests on five chlorides and bromides, the gap in r²SCAN with a U was up to 1.5 eV too narrow.", "With spin–orbit coupling a gap in r²SCAN+U+rVV10 is usually too narrow, so it needn't be nearer the real one than the gap without."], "caution": "The crystal's structure or ground state is in some doubt; see the notes after the results.", "values": {"r²SCAN_gap_without_the_coupling_eV": 3.35, "r²SCAN_gap_with_the_coupling_eV": 3.22, "valence_top_at": "near k = (0.67, −0.33, 0.42)", "conduction_bottom_at": "Γ", "valence_spin_splitting_meV": 0, "valence_spin_splitting_coefficient_α_eV_Å": 0, "conduction_spin_splitting_meV": 0, "conduction_spin_splitting_coefficient_α_eV_Å": 0}, "structure": {"cell": {"a": 10.037, "c": 14.723}, "sites": [["Cs", "2b", 0, 0, 0], ["Cs", "2c", "1/3", "2/3", 0.25], ["W", "12i", 0.1824, 0.517, 0.6778], ["Br", "12i", 0.0426, 0.3522, 0.0836], ["Cl", "4f", "1/3", "2/3", 0.5421], ["Cl", "12i", 0.0454, 0.3734, 0.8212]], "relaxed_in": "r²SCAN+U+rVV10 (U = 3 eV on W)", "starting_structure": "a measured one from the Crystallography Open Database"}, "ground_state": {"method": "r²SCAN+U+rVV10", "program": "dft", "energy_above_hull_meV_per_atom": 239, "magnetic_order": "none"}, "notes_on_the_results": {"notes": ["Without the coupling, neither edge is a threefold level that lies clear of the other bands, so no split-off energy is given.", "The remaining notes are on the crystal's structure and ground state.", "The crystal's relaxation began in space group P31c with 44 atoms in the primitive cell, and ended within 0.03 Å of the higher symmetry of space group P-31c.", "The lowest calculated mixture of competing phases rests on the fitted energy of W, with which that metal's compounds are usually off by 0.1 eV for each of its atoms, and seldom by over 0.3. Alloys and other metal-rich compounds of W are left out in r²SCAN+U+rVV10, and one of them might lower the mixture.", "The ground state's band edges weren't searched for again with spin–orbit coupling, so its gap with that may be too wide."]}, "run_times": {"this_property": ["r²SCAN single point (44 atoms, 12 k-points): 40 s on 4 vCPUs (AMD EPYC).", "r²SCAN single point (44 atoms, 48 k-points): 19 s on 16 vCPUs (AMD EPYC).", "r²SCAN single point with band energies, 3 runs (44 atoms, 12 k-points): from 28 s (bands at 12 k-points) to 58 s (bands at 31 k-points) on 16 vCPUs (AMD EPYC), summing to 2.1 min.", "r²SCAN+SOC single point with band energies (44 atoms, 12 k-points, with a search for the band edges over many further k-points): 73 s on 16 vCPUs (AMD EPYC).", "Together these used 61 vCPU-minutes."]}}